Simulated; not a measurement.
{"formula": "V6Zn2C", "space_group": "P-62m", "property": "plasma frequency and Fermi velocity", "method": {"name": "r²SCAN", "program": "The DFT code and BoltzTraP2 26.3.1", "known_error": "In our tests on 28 metals, its plasma frequencies missed the measured ones by 13% in the median and were mostly too high, most of all in the magnets Fe and FeSn, at 1.7 and 2.6 times the measured."}, "notes": ["BoltzTraP2 interpolated the bands from 384 irreducible k-points. The sums over the Fermi surface are at 300 K, without spin–orbit coupling. The plasma frequency is Drude's, unscreened. All electrons are taken to have one mean free path λ, which isn't calculated. Correlations that make electrons heavier are left out."], "values": {"plasma_frequency_eV": 2.8, "rms_fermi_velocity_1e5_m_per_s": 2.17, "resistivity_times_mean_free_path_1e-16_ohm_m2": 14.6, "lowest_plasma_frequency_eV": 2.18, "highest_plasma_frequency_eV": 3.76, "resistivity_times_mean_free_path_along_best_axis_1e-16_ohm_m2": 8.41, "resistivity_times_mean_free_path_along_worst_axis_1e-16_ohm_m2": 23.2}, "structure": {"cell": {"a": 6.576, "c": 2.994}, "sites": [["V", "3f", 0.2365, 0, 0], ["V", "3g", 0.6506, 0, 0.5], ["Zn", "2c", "1/3", "2/3", 0], ["C", "1b", 0, 0, 0.5]], "relaxed_in": "r²SCAN", "starting_structure": "a calculated one from the Alexandria database"}, "ground_state": {"method": "r²SCAN", "program": "dft", "energy_above_hull_meV_per_atom": 71, "magnetic_order": "none"}, "notes_on_the_results": {"notes": ["The plasma frequency is 2.18 eV in the ab plane and 3.76 along c, with a root mean square of 2.80. On their own k-mesh, these sums have 0.80 states per eV and atom at the Fermi level.", "The resistivity times λ is 23.2 × 10⁻¹⁶ Ω m² in the ab plane and 8.41 along c, with a harmonic mean of 14.6."]}, "run_times": {"this_property": ["r²SCAN single point with band energies, 2 runs (9 atoms, 468 k-points): 20 s (bands at 72 k-points) and 30 s (bands at 168 k-points) on 4 vCPUs (AMD EPYC).", "r²SCAN single point with band energies, 3 runs (9 atoms, 468 k-points): from 13 s (bands at 384 k-points) to 18 s (bands at 320 k-points) on 16 vCPUs (AMD EPYC), summing to 46 s.", "BoltzTraP2, band interpolation and Boltzmann transport, 3 runs (9 atoms, 6 bands): from 4 s (72 irreducible k-points) to 5 s (384 irreducible k-points) on 4 vCPUs (AMD EPYC), summing to 13 s.", "Together these used 16 vCPU-minutes."]}}